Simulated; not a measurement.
{"formula": "CdGa4As4S", "space_group": "R3m", "property": "point defect", "of": {"defect": "C on As's site", "site": ["As", "3a", 0, 0, 0.2492]}, "method": {"name": "HSE06 supercell at one k-point, with the atoms held where r²SCAN left them after a search in PBEsol, and corrected for its size", "program": "VASP 6.6.1, with our DFT code for the band gap and the permittivities, and pydefect 0.10.1 for the correction", "known_error": "Only two deep acceptors' levels were checked, which were 0.06 and 0.13 eV deeper than measured."}, "notes": ["Only the nearest neighbours are listed, so longer bonds may be left out.", "A shallow level's depth isn't the hybrid's own, since the model takes its mass and permittivity from the study in r²SCAN."], "caution": "Some of these results are doubtful; see the notes after them.", "values": {"host_band_gap_eV": 1.24, "stable_charges": [0, -1], "transition_levels": [{"charges": "0/-1", "above_valence_band_eV": 0.04, "below_conduction_band_eV": 1.2, "kind": "shallow acceptor"}]}, "structure": {"cell": {"a": 4.02, "c": 49.762}, "sites": [["Cd", "3a", 0, 0, 0], ["Ga", "3a", 0, 0, 0.1997], ["Ga", "3a", 0, 0, 0.4016], ["Ga", "3a", 0, 0, 0.5984], ["Ga", "3a", 0, 0, 0.8006], ["As", "3a", 0, 0, 0.0521], ["As", "3a", 0, 0, 0.2492], ["As", "3a", 0, 0, 0.4512], ["As", "3a", 0, 0, 0.8502], ["S", "3a", 0, 0, 0.6447]], "relaxed_in": "r²SCAN", "starting_structure": "a calculated one from the Materials Project"}, "ground_state": {"method": "r²SCAN", "program": "our DFT code", "energy_above_hull_meV_per_atom": 7, "magnetic_order": "none"}, "notes_on_the_results": {"notes": ["Charges from +1 to −1 were calculated, in a supercell of 70 atoms whose images lie 10.6 Å apart. There, at one mean-value k-point, away from Γ, VASP relaxed eight defect structures with PBEsol, and then, with r²SCAN, the best at each charge that the defect held. A relaxation stops, often at its first step in the second functional, once it is predicted to gain under 4 meV more in the first or 8 meV in the second, and that gain is counted. One that runs out of steps may have up to 50 meV left. The size correction (after Kumagai and Oba) uses a static permittivity of 12.7 to 13.0 by axis. Of three sites it is on the one that is lowest at a charge of −1, by 0.21 and 0.67 eV in PBEsol. Its other charges were started only there, and on another site its levels may differ. Of the four sites that As has, only three were calculated.", "VASP then ran HSE06 on two of the defect's structures and on the perfect cell, with the atoms held. Those are the states that were stable in r²SCAN or might become so, and the hybrid hasn't tested any other charge. The valence-band top is the perfect cell's highest level, moved by r²SCAN's step from its k-point to the true top, and the gap of 1.2 eV is HSE06's by our DFT code.", "As the Fermi level rises through the gap, the defect's charge goes from 0 to −1. (0/−1) is shallow: no deeper state of its hole was found, and a hydrogen-like model with a calculated band mass of 0.44 free-electron masses binds it by roughly 0.036 eV. No positive state was found to be stable in the gap.", "Counting from the valence-band top, the study from r²SCAN's energies, in the same gap, has (0/−1) shallow, about 0.036 eV from the valence-band top by a hydrogen-like model.", "At a charge of −1, it has 4 Ga at 2.05 Å, where As had 4 Ga at 2.46 Å.", "In HSE06 some of the charge is in a band at a charge of 0, so that state is left out.", "These further numbers aren't settled. A state at a charge of 0 isn't counted, since some of the charge is in a band. If it is counted, then by HSE06's own states, at 0 and −1, (0/−1) lies 0.01 eV above the valence-band top. The energy of so spread a hole depends on the cell. At its one k-point, the perfect crystal's highest filled level lies 0.21 eV below the valence-band top, and the hole gains up to 0.08 eV by exchange with itself.", "The remaining notes are on the crystal's structure and ground state.", "At its size, the gap in r²SCAN is typically 20 to 40% too narrow, by our tests, and can be under half the real one."]}, "run_times": {"this_property": ["Our DFT code, r²SCAN single point (10 atoms, 49 k-points): 11 s on 4 vCPUs (AMD EPYC).", "Our DFT code, HSE06 single point (10 atoms, 100 k-points): 47 min on 16 vCPUs (AMD EPYC).", "Our DFT code, r²SCAN single point with band energies (10 atoms, 100 k-points, bands at 4 k-points): 13 s on 4 vCPUs (AMD EPYC).", "Our DFT code, r²SCAN DFPT Γ-point phonons, permittivity and Born charges with their ground state (10 atoms, 121 k-points, 484-point k-mesh for the density and further k-points of its own for the field's response): 3.7 min on 16 vCPUs (AMD EPYC).", "pydefect, finite-size charge corrections, 8 runs: 2 to 3 s each on 4 vCPUs, summing to 17 s.", "Its runs, timed or not, include those on the perfect crystal, and the semilocal search for the defect's structures."]}}